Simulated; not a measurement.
{"formula": "SrZn2GaSn", "space_group": "I4mm", "property": "optical response and colour of a metal", "method": {"name": "r²SCAN", "program": "dft", "known_error": "In our tests on 21 metals, its reflectance near 633 nm missed the measured one by 4 percentage points in the median, but by 19 to 28 in copper, TiN and AuAl₂, and in an earlier test by 38 in VN."}, "notes": ["The spectrum is that of independent particles, without local fields or spin–orbit coupling. The free electrons' damping isn't calculated, but taken as 0.1 eV. The transitions between bands are smeared by 0.1 eV, and their lifetimes, which would smooth peaks and dips, are left out.", "A reflectance is a flat surface's at normal incidence, and the colour is that of its mirror reflection in daylight. They and ε are means over polarisations. The film is free-standing and has that mean ε, and the sunlight is AM1.5G. The sphere is far smaller than the wavelength, and a value for a range is a mean over photon energy.", "The lowest plasmon is taken as the first energy at which ε₁ rises through zero with an ε₂ under 2, or under 5 if that zero is sharp. The strongest peak of energy loss can lie far higher. Over 8 eV ε₁ often grazes zero, so the plasmon can be many eV wide, and another zero could have counted. Its energy hasn't been tested against measurement."], "values": {"unscreened_plasma_energy_of_free_electrons_eV": 4.83, "least_unscreened_plasma_energy_over_polarisations_eV": 3.64, "polarisation_of_plasmon_and_onset": "across c", "lowest_plasmon_eV": 12.45, "interband_onset_eV": null, "reflectance_percent": {"450 nm": 56, "550 nm": 54, "633 nm": 51, "650 nm": 50}, "permittivity_at_633_nm": {"ε1": 5.8, "ε2": 22}, "interband_ε2": {"0.5 eV": 25, "0.75 eV": 20, "1 eV": 13, "1.25 eV": 19, "1.5 eV": 21, "2 eV": 22, "3 eV": 18, "5 eV": 4.9}, "colour_CIELAB": {"L*": 78, "a*": -2, "b*": -2, "C*": 2}, "sunlight_absorbed_by_an_opaque_piece_percent": 44, "daylight_through_a_10_nm_film_percent": 19, "width_of_hyperbolic_range_eV": 0.01, "absorption_of_a_small_sphere_in_water_um2_per_um3": {"400 to 700 nm": 12, "700 to 1350 nm": 6.7}, "mean_interband_ε2_from_800_to_2500_nm": 19}, "structure": {"cell": {"a": 4.424, "c": 11.321}, "sites": [["Sr", "2a", 0, 0, 0], ["Zn", "4b", 0, 0.5, 0.2323], ["Ga", "2a", 0, 0, 0.6155], ["Sn", "2a", 0, 0, 0.3756]], "relaxed_in": "r²SCAN", "starting_structure": "a calculated one from the Open Quantum Materials Database"}, "ground_state": {"method": "r²SCAN", "program": "dft", "energy_above_hull_meV_per_atom": 11, "magnetic_order": "none"}, "notes_on_the_results": {"notes": ["The free electrons' plasma energy is 4.83 eV (5.3 across c and 3.6 along c). The plasmon is given for light polarised across c, where the crystal conducts best. That polarisation's ε₁ first rises through zero at 1.31 eV, but with an ε₂ of 12 that is too damped to count as a plasmon. The lowest zero that is sharp, or has little loss, is the plasmon at 12.45 eV.", "Up to 8 eV, the mean ε₂ of the transitions between bands has local peaks of 24 at 0.6 eV and 24 at 2.3 eV. For light polarised across c, the ε₂ of the transitions between bands is already over 1 at 0.3 eV, the lowest energy that is looked at, so no onset is given. A clear window, in which it stays under 1 just above the plasmon, is looked for only where the plasmon lies under 5 eV.", "At 633 nm, by axis, ε is 9.6 + 17i across c and −1.9 + 31i along c. Depending on the polarisation, it reflects 46% across c and 61% along c, a contrast of 15 points.", "The absorption of a small sphere of it in water has no strong, clear peak between 0.5 and 5 eV, but rises to 93 μm² per μm³ by 5 eV. The sphere's plasmon needs ε₁ near −3.5 and a small ε₂.", "From 1.85 eV to 2.73 eV, ε₁ is negative for one polarisation and positive for another, and that is the widest of several such stretches. But to count as hyperbolic it has to be larger in size than ε₂ in both, and no such range is 0.05 eV wide. Within that stretch it comes nearest at 2.28 eV, where ε is 7.0 + 23i across c and −3.0 + 24i along c."]}, "run_times": {"this_property": ["r²SCAN single point with independent-particle optics (5 atoms, 512 k-points, 68 bands, k·p interpolation between the k-points): 53 s on 4 vCPUs (AMD EPYC)."]}}